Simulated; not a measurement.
{"formula": "RaSr2In6O12", "space_group": "P-6", "property": "spin–orbit splittings at the band edges", "method": {"name": "r²SCAN with spin–orbit coupling", "program": "dft", "known_error": "In our tests on 11 semiconductors with no atom heavier than tellurium, r²SCAN's split-off energies were typically 5% under the measured ones (in Carrier and Wei, arXiv:cond-mat/0403409), while its gaps are usually too narrow, and its spin splittings have had only one test against measurement (Sakano et al., arXiv:1205.3005)."}, "notes": ["The bands, and so the gap, were made self-consistent with spin–orbit coupling, with no atom moved.", "Coordinates of k are in the reciprocal axes of the conventional cell.", "The remaining notes are on the crystal's structure and ground state.", "Nearly all the compounds of Ra from which the hull is built are copies of like elements' compounds, so a missing competing phase is likelier than usual.", "The gap in r²SCAN is typically 20 to 30% too narrow, by our tests."], "structure": {"cell": {"a": 10.038, "c": 3.32}, "sites": [["Ra", "1a", 0, 0, 0], ["Sr", "1c", "1/3", "2/3", 0], ["Sr", "1f", "2/3", "1/3", 0.5], ["In", "3j", 0.0022, 0.3524, 0], ["In", "3k", 0.3509, 0.3498, 0.5], ["O", "3j", 0.1171, 0.8007, 0], ["O", "3j", 0.5226, 0.3971, 0], ["O", "3k", 0.1214, 0.5203, 0.5], ["O", "3k", 0.2914, 0.1057, 0.5]], "relaxed_in": "r²SCAN", "starting_structure": "a guess, made by putting other elements into another crystal's structure, with its cell estimated from like compounds, by learned potentials and a fit to DFT's volumes"}, "values": {"r²SCAN_gap_without_the_coupling_eV": 2.5, "r²SCAN_gap_with_the_coupling_eV": 2.5, "valence_top_at": "near k = (0.5, 0, 0.26)", "conduction_bottom_at": "Γ", "valence_spin_splitting_meV": 5, "conduction_spin_splitting_meV": 0, "conduction_spin_splitting_coefficient_α_eV_Å": "under 0.05"}, "ground_state": {"method": "r²SCAN", "program": "dft", "energy_above_hull_meV_per_atom": 19, "magnetic_order": "none"}, "notes_on_the_results": {"notes": ["Without the coupling, neither edge is a threefold level that lies clear of the other bands, so no split-off energy is given.", "Spins at the valence edge: the band's two branches lie 4.6 meV apart. The edge is a valley away from the k-points at which time reversal makes them meet, so it has no linear coefficient.", "Spins at the conduction edge: the band's two branches lie within 1 meV of each other. Near Γ they have no splitting that is linear in k, or one with a coefficient under 0.05 eV Å."]}, "run_times": {"this_property": ["r²SCAN+SOC single point with band energies (21 atoms, 63 k-points, with a search for the band edges over many further k-points): 14 min on 16 vCPUs (Intel Xeon)."]}}